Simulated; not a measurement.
{"formula": "Li3Tc2O6", "space_group": "C2/m", "property": "Bader charges", "method": {"name": "r²SCAN, with Bader's analysis of the density", "program": "our DFT code", "known_error": "In our tests on over 100 crystals, our DFT code's and VASP's mean charges of an element differed by 0.01 e in the median, and by about 0.3 e at most, in perchlorates, where our DFT code's match a calculation with all the electrons."}, "notes": ["Sites are numbered by element in the order of the structure's list, and are given only where an element's atoms differ by 0.05 e or more.", "A Bader charge is not an oxidation state: in a salt it's usually smaller, and in an alloy it also counts how the atoms share the space.", "Our own script averages the atoms' charges, and gives any maximum of the density on a bond between two like atoms of a non-metal or metalloid to those atoms.", "The remaining notes are on the crystal's structure and ground state.", "r²SCAN can choose the wrong magnetic order, or give one to a crystal that really has none."], "caution": "The crystal's structure or ground state is in some doubt; see the notes after the results.", "structure": {"cell": {"a": 5.07, "b": 8.565, "c": 5.069, "beta": 105.68}, "sites": [["Li", "2a", 0, 0, 0], ["Li", "4h", 0, 0.1637, 0.5], ["Tc", "4g", 0, 0.356, 0], ["O", "4i", 0.2533, 0, 0.7457], ["O", "8j", 0.2379, 0.1815, 0.2138]], "relaxed_in": "r²SCAN", "starting_structure": "a calculated one from the Open Quantum Materials Database"}, "values": {"mean_charges_e": {"Li": 0.9, "Tc": 2.08, "O": -1.14}, "charges_of_unlike_sites_e": {"O1": -1.11, "O2": -1.16}, "mean_basin_volumes_Å3": {"Li": 2.9, "Tc": 9.9, "O": 12.9}}, "ground_state": {"method": "r²SCAN", "program": "our DFT code", "energy_above_hull_meV_per_atom": 55, "magnetic_order": "antiferromagnetic"}, "notes_on_the_results": {"notes": ["The remaining notes are on the crystal's structure and ground state.", "In its magnetic order, a distortion strains the crystal by up to 0.3% and shifts atoms by up to 0.04 Å, which is averaged out in the structure that is given.", "Without a U, the gap in r²SCAN of a compound with moments on an open d shell can be several times too narrow."]}, "run_times": {"this_property": ["Our DFT code, r²SCAN single point with Bader charges (22 atoms, 192 k-points, spin-polarised): 33 s on 16 vCPUs (Intel Xeon)."]}}